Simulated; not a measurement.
{"reaction": "SnCl3(NiPr2) → SnCl3(NHiPr) + propene", "what": "Loss of an alkene from NiPr2 in trichloro(diisopropylamido)tin, in the gas", "ligands": {"NiPr2": "diisopropylamido", "NHiPr": "isopropylamido"}, "about": "Each species is calculated as one uncharged molecule in vacuum, in its lowest form found, whatever its form in a real solid, liquid or vapour. Molecules are chosen to fill series, and some have never been made.", "series": ["Loss of an alkene from NiPr2 in MCl3(NiPr2), in the gas", "Loss of an alkene from X in SnCl3X, in the gas", "Loss of an alkene from NiPr2 in Sn(NiPr2)Z3, in the gas"], "method": {"program": "The DFT code, in Gaussian basis sets, with all electrons and scalar relativity (X2C).", "structures": "Shapes, conformers and spins were searched with the learned potential OrbMol-v2. The lowest few of each spin were then relaxed in PBE0-D3(BJ), which also gave the harmonic vibrations. That used x2c-TZVPPall on C and H, and the energies' basis on other atoms.", "energies": "Single points on those structures, each with a search for lower electronic states, in x2c-TZVPPall (quadruple zeta from K on) with added diffuse functions, and with no counterpoise correction. Open shells are unrestricted, and so is a singlet where that lowers it. Each species has the spin that is lowest in ωB97M-V, which is the main method. ωB97M(2) is a double hybrid.", "CCSD(T)": "On restricted Hartree–Fock orbitals, in x2c-TZVPPall, plus MP2's change on going to x2c-QZVPPall with added diffuse functions. Hf to Hg instead have cc-pwCVTZ-PP and cc-pwCVQZ-PP, with core potentials. The valence is correlated, with any shells just under it, and the rest is frozen. It isn't extrapolated to a complete basis.", "thermal_terms": "An ideal gas at 1 bar, of rigid rotors with PBE0-D3(BJ)'s unscaled harmonic vibrations. The entropy of modes under about 100 cm⁻¹ is damped by Grimme's formula. Only one conformer counts, so entropies and free energies of floppy molecules are rough. All the methods share these terms, and the spin–orbit shift.", "charges_and_bond_orders": "Intrinsic charges and spin populations come from the DFT code's own form of intrinsic atomic orbitals, and bond orders are Wiberg–Mayer indices in similar orbitals.", "spin_orbit_coupling": "Its shift is that of self-consistent two-component PBE0, in a triple-zeta basis with spin–orbit core potentials on heavy atoms. A light degenerate radical has its first-order lowering instead, and a free F, Cl or Br atom has its hydride's shift plus that lowering (an atom's from the DFT code's built-in PBE atom)."}, "check_against_measurements": "This kind of step is unchecked, as the check had no such case. On 16 measured enthalpies of reductive elimination (of H2, CH4, SiH4 or a halogen, mostly from groups 13 and 14), ωB97M-V is off by a mean of 11 kJ/mol (3.7%), and passes the marks that were set beforehand.", "check_of_the_search": "Of 139 random reactions that were searched again, with 2.5 times the effort and other random starts, 0 of 263 species and 2 of 32 saddles came out over 4 kJ/mol lower. The largest fall in a barrier was 41 kJ/mol (13%). The reaction enthalpies moved by a mean of 0.1 kJ/mol (0.04%). That leaves out 1 whose repeat hadn't ended.", "products_less_reactants": {"enthalpy_at_298_K_kJ_per_mol": {"ωB97M-V": 66.9, "PBE0-D3(BJ)": 74.9, "r²SCAN-D4": 65.1, "ωB97M(2)": 70.0, "CCSD(T)": 66.6}, "agreement": "The 5 values agree on its sign. They span 10 kJ/mol, or 15% of ωB97M-V's.", "its_parts_kJ_per_mol": {"ωB97M-V electronic energy": 76.9, "spin–orbit shift": 0.0, "PBE0-D3(BJ) zero-point energy": -11.9, "heating to 298 K": 1.8}, "PBE0-D3(BJ)_entropy_at_298_K_J_per_mol_K": 188, "ωB97M-V_Gibbs_energy_at_1_bar_kJ_per_mol": {"298 K": 11, "500 K": -28, "700 K": -67}, "D3(BJ)_dispersion's_part_of_PBE0's_value_kJ_per_mol": 22.2}, "barrier": {"path": "One step, in the reactant's spin, in which a hydrogen moves from the alkyl group's second carbon to the ligand's donor atom, whose bond to that group breaks. No other mechanism was searched, and one may be faster.", "search": "It's the lowest found in 24 tries with the learned potential OrbMol-v2, refined in PBE0-D3(BJ). Only the potential's own saddle, which lies close by, was followed downhill to both sides.", "check_against_measurements": "This kind of step is unchecked, as the check had no such case. A check on 9 measured activation energies (of β-hydride elimination from alkyls of B, Al and Ga, and of the decay of SiH4, Si2H6 and GeH4) missed its marks, as only 5 gave a saddle in PBE0. With ωB97M-V added for such saddles, 9 of the same cases give one, and ωB97M-V is off by a mean of 10 kJ/mol (6.3%), and most on Si2H6, whose saddle lies under its products. Its changes between like molecules are 83% off, and too few are clear for a verdict.", "from_the_separate_reactants_to_the_saddle_without_tunnelling": {"enthalpy_at_298_K_kJ_per_mol": {"ωB97M-V": 288.9, "PBE0-D3(BJ)": 254.2, "r²SCAN-D4": 231.7, "ωB97M(2)": 281.2, "CCSD(T)": 269.6}, "agreement": "The 5 values agree on its sign. They span 57 kJ/mol, or 20% of ωB97M-V's.", "its_parts_kJ_per_mol": {"ωB97M-V electronic energy": 305.4, "spin–orbit shift": 0.0, "PBE0-D3(BJ) zero-point energy": -16.3, "heating to 298 K": -0.2}, "PBE0-D3(BJ)_entropy_at_298_K_J_per_mol_K": -4, "ωB97M-V_Gibbs_energy_at_1_bar_kJ_per_mol": {"298 K": 290, "500 K": 290, "700 K": 291}, "D3(BJ)_dispersion's_part_of_PBE0's_value_kJ_per_mol": -1.8}, "saddle_in_PBE0-D3(BJ)": {"imaginary_wavenumber_cm⁻¹": 1305, "breaking": [{"bond": "C–H", "length_Å": 1.638, "order": 0.28}, {"bond": "N–C", "length_Å": 1.575, "order": 0.84}], "forming": [{"bond": "N–H", "length_Å": 1.161, "order": 0.57}], "moving_hydrogen's_intrinsic_charge_e": 0.28, "centre's_intrinsic_charge_e": 1.16, "atoms_Å": "Sn 0.000 0.000 0.000; Cl -1.065 -1.170 -1.733; Cl -0.713 2.229 -0.207; Cl -0.954 -0.737 1.989; C 1.530 -2.926 0.358; C 2.620 -1.939 0.019; C 3.715 -1.852 1.006; N 2.136 -0.455 0.227; C 2.941 0.480 -0.635; C 2.445 0.545 -2.067; C 3.020 1.843 0.021; H 1.185 -2.788 1.385; H 0.672 -2.869 -0.314; H 1.940 -3.933 0.280; H 2.921 -2.026 -1.025; H 3.651 -2.504 1.870; H 2.766 -0.531 1.199; H 4.718 -1.639 0.655; H 3.944 0.048 -0.639; H 1.509 1.107 -2.149; H 2.285 -0.446 -2.495; H 3.181 1.063 -2.685; H 3.440 1.766 1.025; H 3.662 2.498 -0.570; H 2.040 2.320 0.089"}}, "rates": {"method": "Transition-state theory for this one path, with no tunnelling or recrossing. It's capped where the step or its reverse would outrun the collisions of hard spheres 5 Å across. It's the forward rate alone, in the high-pressure limit, so a small molecule at a reactor's pressure can be far slower, and a surface far faster. The rates aren't checked against measurements, and an error of 10 kJ/mol changes one 8-fold at 300 °C. The methods share their entropies, whose error can be tenfold too, and isn't in the spread.", "200 °C": {"log10_of_the_rate_per_s": {"ωB97M-V": -19.1, "PBE0-D3(BJ)": -15.2, "r²SCAN-D4": -12.7, "ωB97M(2)": -18.2, "CCSD(T)": -16.9}, "spread_across_methods_in_powers_of_ten": 6.3, "in_ωB97M-V": {"set_by": "the saddle", "ΔH_kJ_per_mol": 289, "log10_of_the_prefactor_of_exp(−ΔH/RT)_per_s": 12.9}}, "300 °C": {"log10_of_the_rate_per_s": {"ωB97M-V": -13.4, "PBE0-D3(BJ)": -10.2, "r²SCAN-D4": -8.2, "ωB97M(2)": -12.7, "CCSD(T)": -11.6}, "spread_across_methods_in_powers_of_ten": 5.2, "in_ωB97M-V": {"set_by": "the saddle", "ΔH_kJ_per_mol": 289, "log10_of_the_prefactor_of_exp(−ΔH/RT)_per_s": 13.0}}, "400 °C": {"log10_of_the_rate_per_s": {"ωB97M-V": -9.4, "PBE0-D3(BJ)": -6.7, "r²SCAN-D4": -5.0, "ωB97M(2)": -8.8, "CCSD(T)": -7.9}, "spread_across_methods_in_powers_of_ten": 4.4, "in_ωB97M-V": {"set_by": "the saddle", "ΔH_kJ_per_mol": 289, "log10_of_the_prefactor_of_exp(−ΔH/RT)_per_s": 13.1}}}, "species": [{"species": "SnCl3(NiPr2)", "name": "trichloro(diisopropylamido)tin", "formula": "C6H14Cl3NSn", "spin": "singlet", "starts_relaxed": {"by the learned potential": 32, "by DFT, until clearly higher": 3}, "in_PBE0-D3(BJ)": {"bonds_to_the_centre": [{"ligand": "Cl", "count": 1, "distances_Å": {"Sn–Cl": 2.323}, "bond_order": 0.79, "relaxed_force_constant_N_per_m": 215, "ligand's_intrinsic_charge_e": -0.37}, {"ligand": "Cl", "count": 2, "distances_Å": {"Sn–Cl": 2.308}, "bond_order": 0.83, "relaxed_force_constant_N_per_m": 232, "ligand's_intrinsic_charge_e": -0.35}, {"ligand": "NiPr2", "count": 1, "distances_Å": {"Sn–N": 1.987}, "bond_order": 0.86, "relaxed_force_constant_N_per_m": 281, "ligand's_intrinsic_charge_e": -0.25}], "angles_degrees": {"Cl–Sn–Cl": [105, 106, 108], "Cl–Sn–N": [107, 113, 116]}, "centre's_charge_e": {"intrinsic": 1.32, "Bader": 2.08}, "dipole_moment_D": 3.77, "highest_filled_level_eV": -6.91, "orbital_gap_eV": 4.73, "zero_point_energy_kJ_per_mol": 521.0, "entropy_at_298_K_J_per_mol_K": 542, "strongest_harmonic_infrared_bands_[cm⁻¹,km/mol]": [[377, 58], [388, 64], [1222, 74], [3125, 49], [3139, 50]], "atoms_Å": "Sn 0.000 0.000 0.000; Cl -1.252 -0.889 -1.743; Cl -0.440 2.266 -0.020; Cl -0.891 -0.882 1.937; C 1.776 -2.710 -0.229; C 2.594 -1.508 0.219; C 2.909 -1.571 1.706; N 1.970 -0.227 -0.127; C 2.651 0.626 -1.109; C 3.990 1.107 -0.568; C 2.792 -0.023 -2.481; H 0.820 -2.757 0.305; H 1.569 -2.671 -1.300; H 2.301 -3.641 -0.010; H 3.541 -1.539 -0.328; H 1.990 -1.540 2.296; H 3.529 -0.726 2.003; H 3.436 -2.496 1.953; H 2.024 1.517 -1.227; H 4.690 0.280 -0.432; H 3.858 1.606 0.392; H 4.446 1.810 -1.267; H 1.818 -0.312 -2.879; H 3.257 0.669 -3.185; H 3.419 -0.917 -2.436"}}, {"species": "SnCl3(NHiPr)", "name": "trichloro(isopropylamido)tin", "formula": "C3H8Cl3NSn", "spin": "singlet", "starts_relaxed": {"by the learned potential": 24, "by DFT, until clearly higher": 3}, "in_PBE0-D3(BJ)": {"bonds_to_the_centre": [{"ligand": "Cl", "count": 1, "distances_Å": {"Sn–Cl": 2.32}, "bond_order": 0.79, "relaxed_force_constant_N_per_m": 219, "ligand's_intrinsic_charge_e": -0.37}, {"ligand": "Cl", "count": 2, "distances_Å": {"Sn–Cl": 2.302}, "bond_order": 0.83, "relaxed_force_constant_N_per_m": 237, "ligand's_intrinsic_charge_e": -0.35}, {"ligand": "NHiPr", "count": 1, "distances_Å": {"Sn–N": 1.995}, "bond_order": 0.87, "relaxed_force_constant_N_per_m": 275, "ligand's_intrinsic_charge_e": -0.26}], "angles_degrees": {"Cl–Sn–Cl": [106, 108], "Cl–Sn–N": [106, 112, 117]}, "centre's_charge_e": {"intrinsic": 1.34, "Bader": 2.08}, "dipole_moment_D": 3.47, "highest_filled_level_eV": -7.64, "orbital_gap_eV": 5.39, "zero_point_energy_kJ_per_mol": 299.8, "entropy_at_298_K_J_per_mol_K": 466, "strongest_harmonic_infrared_bands_[cm⁻¹,km/mol]": [[392, 98], [487, 55], [1209, 41], [1298, 42], [3122, 50]], "atoms_Å": "Sn 0.000 0.000 0.000; Cl 0.064 -2.307 0.230; Cl 1.421 0.484 -1.745; Cl -2.138 0.595 -0.625; C 2.707 0.287 1.784; C 1.475 0.720 2.552; C 1.043 -0.334 3.559; N 0.415 1.094 1.616; H 3.540 0.106 2.463; H 3.008 1.044 1.058; H 2.526 -0.654 1.250; H 1.726 1.639 3.097; H 0.156 -0.011 4.108; H 0.808 -1.275 3.055; H 1.836 -0.525 4.285; H -0.444 1.343 2.092"}}, {"species": "propene", "name": "propene", "formula": "C3H6", "smiles": "C=CC", "spin": "singlet"}], "run_times": ["search over shapes, conformers and spins, with the learned potential OrbMol-v2, 3 runs (9 to 25 atoms): 18 to 239 s each on 4 vCPUs (AMD EPYC).", "PBE0-D3(BJ) relaxations and vibrations, in the DFT code (25 atoms): 495 s on 16 vCPUs (AMD EPYC).", "single points in four functionals, with PBE0's charges and bond orders, in the DFT code, 2 runs (25 atoms): 166 to 387 s each on 16 vCPUs (AMD EPYC).", "PBE0-D3(BJ) relaxations and vibrations, in the DFT code (16 atoms): 479 s on 8 vCPUs (AMD EPYC).", "single points in four functionals, with PBE0's charges and bond orders, in the DFT code (16 atoms): 143 s on 8 vCPUs (AMD EPYC).", "PBE0-D3(BJ) relaxations and vibrations, in the DFT code (9 atoms): 12 s on 4 vCPUs (AMD EPYC).", "single points in four functionals, with PBE0's charges and bond orders, in the DFT code (9 atoms): 27 s on 4 vCPUs (AMD EPYC).", "PBE0 single points without and with spin–orbit coupling, in the DFT code, 3 runs (16 to 25 atoms): 17 to 60 s each on 8 vCPUs (AMD EPYC).", "CCSD(T) in a triple-zeta basis, and MP2 in a quadruple-zeta one, in the DFT code, 2 runs (25 atoms): 44 to 48 s each on one H200.", "CCSD(T) in a triple-zeta basis, and MP2 in a quadruple-zeta one, in the DFT code (16 atoms): 467 s on 16 vCPUs (AMD EPYC).", "PBE0 single points without and with spin–orbit coupling, in the DFT code (9 atoms): 4 s on 4 vCPUs (AMD EPYC).", "CCSD(T) in a triple-zeta basis, and MP2 in a quadruple-zeta one, in the DFT code (9 atoms): 7 s on 8 vCPUs (AMD EPYC).", "search for the saddle point, with the learned potential OrbMol-v2 (25 atoms): 655 s on 4 vCPUs (AMD EPYC).", "PBE0-D3(BJ) saddle search and vibrations, in the DFT code (25 atoms): 277 s on 16 vCPUs (AMD EPYC)."]}